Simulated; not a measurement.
{"formula": "RbNaS", "space_group": "P4/nmm", "property": "point defect", "of": {"defect": "S vacancy"}, "method": {"name": "DD-RSH-CAM supercell at one k-point, with the atoms held where r²SCAN+rVV10 left them after a search in PBEsol, and corrected for its size", "program": "VASP 6.6.1, with our DFT code for the band gap and the permittivities, and pydefect 0.10.1 for the correction", "known_error": "Seven anion vacancies' levels were 0.2 eV from measured ones on average."}, "notes": ["Charges from +2 to 0 were calculated, in a supercell of 48 atoms whose images lie 12.0 Å apart. There, at one mean-value k-point, away from Γ, VASP relaxed six defect structures with PBEsol, and then, with r²SCAN+rVV10, the best at each charge that the defect held. A relaxation stops, often at its first step in the second functional, once it is predicted to gain under 4 meV more in the first or 8 meV in the second, and that gain is counted. One that runs out of steps may have up to 50 meV left. The size correction (after Kumagai and Oba) uses a static permittivity of 6.9 to 7.6 by axis.", "The remaining notes are on the crystal's structure and ground state.", "The gap in r²SCAN+rVV10 is typically 20 to 30% too narrow, by our tests."], "caution": "Some of these results are doubtful; see the notes after them.", "values": {"host_band_gap_eV": 4.77, "stable_charges": [2, 1, 0], "further_charges_may_be_stable": true, "transition_levels": [{"charges": "+2/+1", "above_valence_band_eV": 2.07, "below_conduction_band_eV": 2.7}, {"charges": "+1/0", "above_valence_band_eV": 3.32, "below_conduction_band_eV": 1.44}]}, "structure": {"origin_choice": 2, "cell": {"a": 4.664, "c": 7.508}, "sites": [["Rb", "2c", 0.25, 0.25, 0.3509], ["Na", "2a", 0.75, 0.25, 0], ["S", "2c", 0.25, 0.25, 0.7943]], "relaxed_in": "r²SCAN+rVV10", "starting_structure": "a measured one from the Crystallography Open Database"}, "ground_state": {"method": "r²SCAN+rVV10", "program": "our DFT code", "energy_above_hull_meV_per_atom": 0, "magnetic_order": "none"}, "notes_on_the_results": {"notes": ["VASP then ran DD-RSH-CAM on three of the defect's structures and on the perfect cell, with the atoms held. Those are the states that were stable in r²SCAN or might become so, and the hybrid hasn't tested any other charge. The valence-band top is the perfect cell's highest level, moved by r²SCAN's step from its k-point to the true top, and the gap of 4.8 eV is DD-RSH-CAM's by our DFT code. DD-RSH-CAM's share of exact exchange falls from 100% at short range to 30% at long range, which is the inverse of the crystal's electronic permittivity, and is half way between at 0.4 Å.", "As the Fermi level rises through the gap, the defect's charge goes from +2 to +1, then 0. (+2/+1) lies 2.07 eV above the valence-band top and 2.70 eV below the conduction-band bottom. (+1/0) lies 3.32 eV above the valence-band top and 1.44 eV below the conduction-band bottom. No negative state was found to be stable in the gap.", "Counting from the valence-band top, the study from r²SCAN+rVV10's energies, in HSE06's gap of 3.5 eV, has (+2/+1) at 1.17 eV; (+1/0) at 2.50 eV. That puts (+2/+1) 2.30 eV and (+1/0) 0.96 eV below HSE06's conduction-band bottom.", "At a charge of +2, its 4 nearest Na (at first 2.80 Å away) move about 0.35 Å outwards, and its nearest Rb (at first 3.33 Å away) moves about 0.2 Å outwards. At a charge of +1, with one unpaired electron and 51% of the atoms' spin on five Rb and one S, its 4 nearest Na (at first 2.80 Å away) move about 0.15 Å outwards, and its nearest Rb (at first 3.33 Å away) moves about 0.1 Å outwards. At a charge of 0, its 4 nearest Na (at first 2.80 Å away) move about 0.05 Å outwards, and its nearest Rb (at first 3.33 Å away) moves about 0.05 Å outwards.", "No run was made at a negative charge, since the search stops where PBEsol shows no level of the defect's own for more electrons, so such a state isn't ruled out.", "The remaining notes are on the crystal's structure and ground state.", "Learned potentials relaxed some other structures of this formula and put them higher, and DFT didn't calculate them, so one may still be lower."]}, "run_times": {"this_property": ["Our DFT code, r²SCAN DFPT permittivity and Born charges with their ground state (6 atoms, 75 k-points, further k-points of its own for the field's response): 13 s on 4 vCPUs (AMD EPYC).", "Our DFT code, RPA@r²SCAN dielectric matrix at one q-point with its ground state (6 atoms, 4 k-points, 681 empty bands, 150 eV screening cutoff): 18 s on 16 vCPUs (Intel Xeon).", "Our DFT code, DD-RSH-CAM single point (6 atoms, 75 k-points): 19 s on 16 vCPUs (Intel Xeon).", "Our DFT code, DD-RSH-CAM's screened stand-in single point with band energies (6 atoms, 75 k-points, bands at 1 k-point): 25 s on 16 vCPUs (Intel Xeon).", "Our DFT code, r²SCAN single point, 2 runs (6 atoms): 6 s (75 k-points) and 9 s (256 k-points) on 4 vCPUs (AMD EPYC).", "Our DFT code, r²SCAN single point with band energies, 3 runs (6 atoms, 75 k-points): from 4 s (bands at 5 k-points) to 10 s (bands at 63 k-points) on 4 vCPUs (AMD EPYC), summing to 22 s.", "Our DFT code, HSE06 single point (6 atoms, 32 k-points): 8 s on 16 vCPUs (Intel Xeon).", "Our DFT code, r²SCAN single point with band energies (6 atoms, 128 k-points, bands at 4 k-points): 5 s on 4 vCPUs (Intel Xeon).", "Our DFT code, r²SCAN DFPT Γ-point phonons, permittivity and Born charges with their ground state (6 atoms, 75 k-points, further k-points of its own for the field's response): 22 s on 4 vCPUs (Intel Xeon).", "pydefect, finite-size charge corrections, 8 runs: 2 to 3 s each on 4 vCPUs, summing to 17 s.", "Its runs, timed or not, include those on the perfect crystal, and the semilocal search for the defect's structures."]}}